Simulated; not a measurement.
{"formula": "Ga4HCl6", "space_group": "Pmn2_1", "property": "orbital make-up of the electronic states", "method": {"name": "r²SCAN+rVV10, with Löwdin's projections of the states", "program": "our DFT code", "known_error": "In our tests on 61 crystals, our DFT code and VASP agreed within 0.05 eV on a centre and 1 point on a share nine times in ten, but another choice of orbitals often changes a share by 10 to 60% of itself, and typically moves a centre by 0.1 eV, or by 0.3 for an early metal's d and 0.7 for a metal's p."}, "notes": ["Our DFT code projects the states on free atoms' orbitals, made orthogonal by Löwdin's method, and our own script averages over energy, so counts and shares are approximate.", "A shell's centre is the mean energy of the middle 80% of its filled states, over all its element's atoms, and its marks are the means around their 10% and 90% points. Its count includes its share of the bonds, so a formally empty shell has one too.", "Energies are from the valence-band top, and states are counted down to −12 eV, or −17 for Ga 4s, Ga 4p and Cl 3p. A shell may have gaps between its marks, so its centre is a mean and needn't be a level. Weight in a distant band can pull a mark far out, and the centre too.", "The shares of the highest filled and the lowest empty state are means over any states that are degenerate with them. Those within 0.3 eV can differ, since a flatter band nearby can outweigh that state.", "The rest of the states lies in shells that aren't named, such as most elements' outer s, or in no orbital, as between the atoms.", "The remaining notes are on the crystal's structure and ground state.", "The gap of a halide in r²SCAN+rVV10 is typically 25 to 35% too narrow, by our tests."], "structure": {"cell": {"a": 14.084, "b": 9.263, "c": 7.969}, "sites": [["Ga", "2a", 0, 0.015, 0], ["Ga", "2a", 0, 0.074, 0.2929], ["Ga", "2a", 0, 0.4299, 0.032], ["Ga", "2a", 0, 0.75, 0.6188], ["Ga", "4b", 0.227, 0.1749, 0.6888], ["Ga", "4b", 0.2264, 0.4044, 0.3006], ["H", "4b", 0.2197, 0.3338, 0.4755], ["Cl", "2a", 0, 0.1813, 0.7973], ["Cl", "2a", 0, 0.2983, 0.3872], ["Cl", "4b", 0.1247, 0.9709, 0.4261], ["Cl", "4b", 0.124, 0.8778, 0.9172], ["Cl", "4b", 0.1288, 0.5118, 0.7375], ["Cl", "4b", 0.1361, 0.601, 0.2663], ["Cl", "4b", 0.1914, 0.2587, 0.0888]], "relaxed_in": "r²SCAN+rVV10", "starting_structure": "a calculated one from the Materials Project"}, "values": {"filled_shells": {"Ga 4s": {"electrons_per_atom": 1.5, "centre_eV": -3.5, "lower_mark_eV": -8.7, "upper_mark_eV": -0.3}, "Ga 4p": {"electrons_per_atom": 1.2, "centre_eV": null, "lower_mark_eV": null, "upper_mark_eV": -1.4}, "H 1s": {"electrons_per_atom": 1.1, "centre_eV": -3.46, "lower_mark_eV": -6.4, "upper_mark_eV": -1.2}, "Cl 3p": {"electrons_per_atom": 5.4, "centre_eV": -2.44, "lower_mark_eV": -4.6, "upper_mark_eV": -1.1}}, "shares_within_0.3_eV_of_the_valence_band_top_percent": {"Cl 3p": 52, "Ga 4s": 40, "Ga 4p": 6, "H 1s": 1, "the rest": 2}, "shares_within_0.3_eV_of_the_conduction_band_bottom_percent": {"Ga 4p": 55, "Ga 4s": 23, "Cl 3p": 11, "H 1s": 1, "the rest": 10}, "shares_of_the_highest_filled_state_percent": {"Cl 3p": 56, "Ga 4s": 36, "Ga 4p": 6, "H 1s": 1, "the rest": 2}, "shares_of_the_lowest_empty_state_percent": {"Ga 4p": 59, "Ga 4s": 21, "Cl 3p": 9, "H 1s": 1, "the rest": 10}}, "ground_state": {"method": "r²SCAN+rVV10", "program": "our DFT code", "energy_above_hull_meV_per_atom": 35, "magnetic_order": "none"}, "notes_on_the_results": {"notes": ["Part of Ga 4p lies far down, among the s bands, which pull its lower mark down to −15.2 eV, and can pull its centre too, which comes out at −5.51 eV, so neither is given as a value."]}, "run_times": {"this_property": ["Our DFT code, r²SCAN+rVV10 single point with density of states (44 atoms, 36 k-points, 168-point k-mesh for the density of states): 5.4 min on 16 vCPUs (AMD EPYC)."]}}